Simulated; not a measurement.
{"formula": "YScCTe", "space_group": "P6_3mc", "property": "orbital make-up of the electronic states", "method": {"name": "r²SCAN, with Löwdin's projections of the states", "program": "our DFT code", "known_error": "In our tests on 61 crystals, our DFT code and VASP agreed within 0.05 eV on a centre and 1 point on a share nine times in ten, but another choice of orbitals often changes a share by 10 to 60% of itself, and typically moves a centre by 0.1 eV, or by 0.3 for an early metal's d and 0.7 for a metal's p."}, "notes": ["Our DFT code projects the states on free atoms' orbitals, made orthogonal by Löwdin's method, and our own script averages over energy, so counts and shares are approximate.", "A shell's centre is the mean energy of the middle 80% of its filled states, over all its element's atoms, and its marks are the means around their 10% and 90% points. Its count includes its share of the bonds, so a formally empty shell has one too.", "Energies are from the Fermi level, and states are counted down to −17 eV. A shell may have gaps between its marks, so its centre is a mean and needn't be a level. Weight in a distant band can pull a mark far out, and the centre too.", "Densities of states are of both spins, and are converged to about 5%, except beside narrow peaks and in dips. Those at the Fermi level are averaged over about 0.1 eV, so beside a steep edge they take in its tail.", "The rest of the states lies in shells that aren't named, such as most elements' outer s, or in no orbital, as between the atoms. Most metals' empty p shells aren't projected on, so their neighbours' counts and shares take in part of that weight.", "The d shells of Y and Sc are wide enough to take in part of the neighbours' states, so their weight in the filled states and at the Fermi level can be too high.", "These states are calculated without spin–orbit coupling, which would split Te 5p."], "structure": {"cell": {"a": 3.729, "c": 13.519}, "sites": [["Y", "2b", "1/3", "2/3", 0], ["Sc", "2b", "1/3", "2/3", 0.3157], ["C", "2a", 0, 0, 0.4036], ["Te", "2b", "1/3", "2/3", 0.6665]], "relaxed_in": "r²SCAN", "starting_structure": "a calculated one from the Open Quantum Materials Database"}, "values": {"filled_shells": {"Y 4d": {"electrons_per_atom": 2.0, "centre_eV": null, "lower_mark_eV": null, "upper_mark_eV": -1.3}, "Sc 3d": {"electrons_per_atom": 1.7, "centre_eV": null, "lower_mark_eV": null, "upper_mark_eV": -1.2}, "C 2p": {"electrons_per_atom": 3.5, "centre_eV": -1.84, "lower_mark_eV": -3.0, "upper_mark_eV": -1.3}, "Te 5s": {"electrons_per_atom": 1.7, "centre_eV": -11.63, "lower_mark_eV": -12.4, "upper_mark_eV": -9.9}, "Te 5p": {"electrons_per_atom": 4.6, "centre_eV": -3.22, "lower_mark_eV": null, "upper_mark_eV": -1.2}}, "states_at_the_fermi_level_per_eV_per_atom": 0.14, "mean_states_per_eV_per_atom_in_ranges_from_the_fermi_level": {"−1.5 to 0 eV": 0.41, "−0.3 to 0 eV": 0.096, "0 to 0.3 eV": 0.24, "0 to 1.5 eV": 0.33}, "shares_at_the_fermi_level_percent": {"Sc 3d": 38, "Y 4d": 30, "Te 5p": 21, "C 2p": 7, "the rest": 4}, "states_at_the_fermi_level_per_eV_per_atom_of_its_element": {"Y 4d": 0.17, "Sc 3d": 0.22, "C 2p": 0.039, "Te 5s": 0.001, "Te 5p": 0.12}}, "ground_state": {"method": "r²SCAN", "program": "our DFT code", "energy_above_hull_meV_per_atom": 63, "magnetic_order": "none"}, "notes_on_the_results": {"notes": ["Part of Y 4d lies far down, among the s bands, which pull its lower mark down to −9.6 eV, and can pull its centre too, which comes out at −3.12 eV, so neither is given as a value.", "Part of Sc 3d lies far down, among the s bands, which pull its lower mark down to −7.5 eV, and can pull its centre too, which comes out at −2.44 eV, so neither is given as a value.", "Part of Te 5p lies far down, among the s bands, which pull its lower mark down to −4.9 eV, so that isn't given as a value.", "Within 1.5 eV of the Fermi level the density of states, per eV and atom and averaged over about 0.1 eV, is highest (1.71) at the lower end of that range. Within 1.5 eV of the Fermi level it is lowest (0.082) at −0.25 eV."]}, "run_times": {"this_property": ["Our DFT code, r²SCAN single point with density of states (8 atoms, 363 k-points, 2,000-point k-mesh for the density of states): 55 s on 4 vCPUs (Intel Xeon)."]}}